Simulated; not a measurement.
{"formula": "ErPt2", "space_group": "Fd-3m", "property": "Bader charges", "method": {"name": "r²SCAN, with Bader's analysis of the density", "program": "our DFT code", "known_error": "In our tests on ten compounds of lanthanides with 4f in the core, our DFT code's charge on the lanthanide was 0.03 to 0.08 e higher than VASP's, and no other element's differed by more."}, "notes": ["A Bader charge is not an oxidation state: in a salt it's usually smaller, and in an alloy it also counts how the atoms share the space.", "Our own script averages the atoms' charges, and gives any maximum of the density on a bond between two like atoms of a non-metal or metalloid to those atoms.", "Electrons between the atoms, as in an electride, count as an atom's unless the density has a maximum there.", "The values leave out spin–orbit coupling.", "The remaining notes are on the crystal's structure and ground state.", "Er is calculated as trivalent, with its 4f electrons held in the core, so their moment and levels are left out. Its PAW file is pslibrary's, regenerated with an added f projector that was set by agreement with VASP.", "The ground state's values with spin–orbit coupling are our DFT code's without it, plus the changes that VASP finds in r²SCAN, since our DFT code can't add it with our PAW files that hold 4f electrons in the core."], "structure": {"origin_choice": 2, "cell": {"a": 7.6}, "sites": [["Er", "8a", 0.125, 0.125, 0.125], ["Pt", "16d", 0.5, 0.5, 0.5]], "relaxed_in": "r²SCAN", "starting_structure": "a measured one from the Crystallography Open Database"}, "values": {"mean_charges_e": {"Er": 1.68, "Pt": -0.84}, "mean_basin_volumes_Å3": {"Er": 15.1, "Pt": 19.9}}, "ground_state": {"method": "r²SCAN", "program": "our DFT code", "energy_above_hull_meV_per_atom": 58, "magnetic_order_without_4f_moments": "none"}, "run_times": {"this_property": ["Our DFT code, r²SCAN single point with Bader charges (6 atoms, 9×9×9 k-mesh): 11 s on 4 vCPUs (AMD EPYC)."]}}